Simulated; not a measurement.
{"what": "the O 1s, Si 2p and Hf 4f XPS lines at a defect", "defect": "interstitial H", "place": "0.2 Å into the amorphous SiO₂ from interface 2, monoclinic HfO₂(001) over amorphous SiO₂", "stack": "monoclinic HfO₂(001) on amorphous SiO₂", "series": ["XPS lines: interstitial H in a stack of monoclinic HfO₂(001) on amorphous SiO₂, by its depth at interface 2, monoclinic HfO₂(001) over amorphous SiO₂"], "model": "The clean cell has 267 atoms and is 11.5 × 11.6 Å in the plane. It repeats 13 Å of monoclinic HfO₂ and 14 Å of amorphous SiO₂, with no vacuum. The periodic stack has 13 Å of monoclinic HfO₂(001), at its own lattice, and 14 Å of amorphous SiO₂, with two abrupt interfaces and no hydrogen. The glass was melted and quenched between the crystal's faces, with springs to keep the crystal whole, on the learned potential NEP89, and then annealed on the learned potential PET-MAD, while a restraint kept the layers from polarising along the normal. This one was chosen from 8 that r²SCAN relaxed, by their energies, gaps, built-in fields and odd coordinations. r²SCAN aged it by keeping whichever of 377 local disturbances lowered it, and relaxed its atoms and its period. It is one model of many possible local structures.", "method": "XPS binding energies by ΔSCF in VASP 6.6.1, with plane waves to 420 eV and PAW potentials, in the screened hybrid HSE06, the meta-GGA r²SCAN and the GGA PBEsol, each self-consistent. A binding energy is the total energy with one core electron taken from one atom, less the ground state's, with the atoms held. The valence electrons relax about the hole. The hole is spherical and has no spin, and the other core electrons are frozen, so there are no multiplets, spin–orbit splittings, satellites or widths. The structures were relaxed beforehand in our DFT code's HSE06. The runs have the one k-point (¼, ¼, ¼). The electron leaves the cell, and the hole's periodic images are removed by this study's own solution of Komsa and Pasquarello's model, with the layers' calculated optical permittivities. That leaves a lone hole at its nearest interface, with the thick layer on each side going on for ever, and with any layer of under 8.5 Å between them as it is. No layer has free carriers. The defect has the lowest form that a search found near its site, from starts that were built by rule or proposed by learned potentials. It's named as it was built, and its bonds show what it became. Only a few of the added and near atoms have a hole. Most near ones were picked for a bond to an added atom or for the largest change of their potential in our DFT code, so they aren't typical. Each charge has the spin that a search for lower electronic states found in our DFT code, and keeps it with the hole. Of the charges that stayed at the defect, those given are up to three that HSE06 has lowest as the Fermi level crosses the gap of monoclinic HfO₂, with the one at its top, and the neutral one of a bare O vacancy. None under −4 was tried, and those over +4 only for some impurities and added protons. The defect's own images are removed by that model too, with static permittivities, and its cell is lined up with the clean stack at the far atoms. The PAW files are H, Hf_sv_GW, O and Si_GW. VASP's warning from BRMIX comes once, as a charged cell's run starts from neutral atoms' densities, and is harmless there. Where mixing didn't settle, a run went on by direct minimisation, and any error from FEXCP is that first try's.", "known_errors": "Against measurements, this study's HSE06 values (r²SCAN's at metals) were off on average by 0.32 eV (28.4%) in 55 shifts of atoms at interfaces or defects (with the right sign in 50 of the 51 of 0.3 eV or more), 0.33 eV (12.1%) in 16 shifts between layers (with the right sign in 16 of the 16 of 0.3 eV or more) and 0.42 eV (42% of a typical shift of 1 eV) in 38 lines counted from another element's or from a metal's Fermi level. Our marks are 25% with nine right signs in ten for each of the first two groups, and 0.5 eV for the third. By those, the first misses. Without GeO₂'s values, whose miss led us to change Ge's PAW file, the first group was 0.29 eV (26.6%) off, and the first misses. 49 more measured values have no calculated one. A measured peak's assignment to a bonding is itself often inferred, and some were measured on another shell, as Ga's and Ge's 3d. Of the shifts in the first two groups, O's 12 were 0.50 eV (32.1%) off; Si's 36 were 0.20 eV (10.8%) off. As a test of the frozen core, HSE06's shifts between gas molecules were set against all-electron ΔSCF in PySCF: O 1s was, on average over 15 shifts, 0.02 eV (1%) off; Si 2p was, on average over 5 shifts, 0.26 eV (12%) too large; Hf 4f was, on average over 3 shifts, 0.29 eV (21%) too large. In r²SCAN, a cell of twice the area moved six shifts in three clean stacks by up to 0.04 eV (4% of a shift of 1 eV), and a 4 × 4 mesh of k-points by up to 0.01. A shift between two layers includes this model's interface dipole. Its error can only be judged from the band offsets, which have the functional's own error too. In our DFT code's HSE06 its barrier for holes from monoclinic HfO₂ into amorphous SiO₂, as a mean over its interfaces, is 0.44 eV (43%) under the median of 2 laboratories' measurements. Over this study's defects the size checks average 0.02, 0.03 and 0.07 eV at charges 0, ±1 and ±2 (about 9, 3 and 6% of the initial-state changes), though far-reaching forms have none. At ±3 and ±4, where few have one, the correction for the defect's images averages 0.4 eV (25%). No higher charge has one, so those are the least sure. ", "conventions": "A shift is positive where the binding energy is higher, and counts from a layer's mean line in the clean stack: O 1s and Hf 4f from that of the monoclinic HfO₂ and Si 2p from that of the amorphous SiO₂. A mean line is that of the layer's regular inner atoms, with their mean initial state and the mean screening of up to three of them. A shift's initial-state part is that of the core's Kohn–Sham level in the ground state, and its final-state part is the rest, which comes from how the hole is screened. Each binding energy is calculated as a difference from the same line in a gas, and put on an absolute scale by the measured O 1s at 539.9 eV in H₂O (as given in Huang, J. Chem. Theory Comput., 20, 7990, 2024) and Si 2p at 107.3 eV in SiH₄ (as given in Ozaki, arXiv:1607.05544, 2016). A shift uses no measured value. The valence edge of monoclinic HfO₂ is its bulk's, at the layer's middle in the clean stack, in each functional's own bands, and a crystal's includes spin–orbit coupling. Its distance from this cell's last filled level is our DFT code's, with r²SCAN's for PBEsol. A measurement from the Fermi level is higher by that level's height over the edge. An IAO charge is an atom's charge in our DFT code's intrinsic atomic orbitals, in HSE06, without the hole. Atoms keep their numbers in the clean stack. A depth counts from the plane that divides two layers, which an interface's own atoms can lie on either side of. Interface 1 is monoclinic HfO₂(001) under amorphous SiO₂. Interface 2 is monoclinic HfO₂(001) over amorphous SiO₂. Added atoms follow the last. A change is an atom's binding energy with the defect, less its own in the clean stack. Places in Å count from the defect's centre, with z across the layers. A size check is what a cell of twice the area, relaxed again, would add to a line's initial-state part, going by the potential at that atom in our DFT code's HSE06. The values don't include it.", "mean_lines_of_the_clean_stack": [{"line": "Hf 4f", "layer": "monoclinic HfO₂", "inner_atoms": 30, "of_which_a_hole_counts_in_the_mean": 3, "shift_eV": "the zero", "Hf 4f binding energy from the valence edge of monoclinic HfO₂, less that of gaseous HfF₄ from the vacuum, eV": {"HSE06": -11.63, "r²SCAN": -10.85, "PBEsol": -10.58}, "standard_deviation_of_their_initial_state_shifts_in_PBEsol_eV": 0.09, "slope_of_the_layer's_initial_state_shifts_along_z_in_PBEsol_eV_per_nm": 0.04, "part of the line that is screening by the other layers, in the continuum model, eV": 0.05}, {"line": "O 1s", "layer": "monoclinic HfO₂", "inner_atoms": 50, "of_which_a_hole_counts_in_the_mean": 3, "shift_eV": "the zero", "O 1s binding energy from the valence edge of monoclinic HfO₂, eV": {"HSE06": 527.41, "r²SCAN": 528.12, "PBEsol": 528.53}, "standard_deviation_of_their_initial_state_shifts_in_PBEsol_eV": 0.21, "slope_of_the_layer's_initial_state_shifts_along_z_in_PBEsol_eV_per_nm": 0.04, "part of the line that is screening by the other layers, in the continuum model, eV": 0.05}, {"line": "Si 2p", "layer": "amorphous SiO₂", "inner_atoms": 20, "of_which_a_hole_counts_in_the_mean": 3, "shift_eV": "the zero", "Si 2p binding energy from the valence edge of monoclinic HfO₂, eV": {"HSE06": 100.25, "r²SCAN": 100.96, "PBEsol": 101.05}, "standard_deviation_of_their_initial_state_shifts_in_PBEsol_eV": 0.18, "slope_of_the_layer's_initial_state_shifts_along_z_in_PBEsol_eV_per_nm": 0.07, "part of the line that is screening by the other layers, in the continuum model, eV": -0.1}, {"line": "O 1s", "layer": "amorphous SiO₂", "inner_atoms": 38, "of_which_a_hole_counts_in_the_mean": 3, "shift_eV": {"HSE06": 1.82, "r²SCAN": 1.88, "PBEsol": 1.8}, "O 1s binding energy from the valence edge of monoclinic HfO₂, eV": {"HSE06": 529.23, "r²SCAN": 530.0, "PBEsol": 530.33}, "standard_deviation_of_their_initial_state_shifts_in_PBEsol_eV": 0.17, "slope_of_the_layer's_initial_state_shifts_along_z_in_PBEsol_eV_per_nm": 0.07, "part of the line that is screening by the other layers, in the continuum model, eV": -0.1}], "the_same_atoms_in_the_clean_stack": [{"atom": "O203", "place": "0.9 Å into the amorphous SiO₂ from interface 2", "bonds_angstrom": {"Si188": 1.57, "Hf4": 1.947}, "bond_angles_degrees": [154], "iao_charge": -0.83, "O 1s shift, eV": {"HSE06": -0.11, "r²SCAN": -0.06, "PBEsol": -0.06}, "parts_of_PBEsol's_shift_eV": {"initial_state": -0.95, "final_state": 0.89}}, {"atom": "Si187", "place": "0.6 Å into the amorphous SiO₂ from interface 2", "bonds_angstrom": {"O243": 1.616, "O216": 1.623, "O239": 1.664, "O212": 1.667}, "iao_charge": 1.75, "Si 2p shift, eV": {"HSE06": -0.12, "r²SCAN": -0.16, "PBEsol": -0.2}, "parts_of_PBEsol's_shift_eV": {"initial_state": 0.31, "final_state": -0.51}}, {"atom": "Hf5", "place": "1.2 Å into the monoclinic HfO₂ from interface 2", "bonds_angstrom": {"O112": 2.035, "O128": 2.038, "O223": 2.115, "O212": 2.121, "O110": 2.138, "O251": 2.201, "O239": 2.482}, "iao_charge": 1.58, "Hf 4f shift, eV": {"HSE06": 0.55, "r²SCAN": 0.52, "PBEsol": 0.48}, "parts_of_PBEsol's_shift_eV": {"initial_state": 0.35, "final_state": 0.13}}], "with_the_defect": [{"charge": "+1", "net_spin_moment_mu_B": 0, "Fermi levels at which our DFT code's HSE06 has it lowest of the charges that stayed at the defect, in eV over the valence edge of monoclinic HfO₂ where that layer comes nearest, in a gap of 5.68 eV": [0.0, 4.19], "place": "0.6 Å into the amorphous SiO₂ from interface 2", "new_bonds_angstrom": {"O203–H268": 1.03}, "atoms_with_a_hole": [{"atom": "O203", "which": "bonded to the added H", "place": "0.8 Å into the amorphous SiO₂ from interface 2", "bonds_angstrom": {"H268": 1.03, "Si188": 1.633, "Hf4": 2.168}, "bond_angles_degrees": [87, 105, 161], "iao_charge": -0.8, "O 1s shift, eV": {"HSE06": 2.57, "r²SCAN": 2.58, "PBEsol": 2.41}, "parts_of_PBEsol's_shift_eV": {"initial_state": 1.11, "final_state": 1.3}, "change_eV": {"HSE06": 2.68, "r²SCAN": 2.64, "PBEsol": 2.47}, "parts_of_PBEsol's_change_eV": {"initial_state": 2.06, "final_state": 0.41}, "size_check_eV": -0.02}, {"atom": "Si187", "which": "5.1 Å from the defect's centre", "place": "0.6 Å into the amorphous SiO₂ from interface 2", "bonds_angstrom": {"O243": 1.617, "O216": 1.623, "O239": 1.664, "O212": 1.667}, "iao_charge": 1.76, "Si 2p shift, eV": {"HSE06": 0.18, "r²SCAN": 0.13, "PBEsol": 0.06}, "parts_of_PBEsol's_shift_eV": {"initial_state": 0.58, "final_state": -0.52}, "change_eV": {"HSE06": 0.3, "r²SCAN": 0.29, "PBEsol": 0.27}, "parts_of_PBEsol's_change_eV": {"initial_state": 0.28, "final_state": -0.01}, "size_check_eV": 0.0}, {"atom": "Hf5", "which": "4.6 Å from the defect's centre", "place": "1.2 Å into the monoclinic HfO₂ from interface 2", "bonds_angstrom": {"O128": 2.036, "O112": 2.04, "O223": 2.111, "O212": 2.125, "O110": 2.136, "O251": 2.223, "O239": 2.477}, "iao_charge": 1.58, "Hf 4f shift, eV": {"HSE06": 0.86, "r²SCAN": 0.82, "PBEsol": 0.75}, "parts_of_PBEsol's_shift_eV": {"initial_state": 0.63, "final_state": 0.12}, "change_eV": {"HSE06": 0.31, "r²SCAN": 0.3, "PBEsol": 0.28}, "parts_of_PBEsol's_change_eV": {"initial_state": 0.28, "final_state": 0.0}, "size_check_eV": -0.02}], "near_atoms_angstrom": {"H268": [0.0, 0.0, 0.0], "O203": [1.0, -0.15, -0.21], "O137": [-1.07, 0.56, 0.71], "Si188": [1.02, -1.15, -1.5], "Si180": [-0.83, 2.1, 0.18], "Hf4": [1.42, 0.67, 1.75], "O262": [-0.48, -1.64, -1.72], "O209": [0.69, 2.4, 0.73], "O251": [-1.62, -2.09, 0.64], "Si181": [-1.87, -1.86, -0.97], "O144": [-0.81, 2.29, -1.41], "Hf10": [-2.06, -0.6, 2.21], "O126": [1.51, -1.25, 2.39], "O132": [1.39, -0.34, -2.84], "O229": [-2.89, -0.66, -1.27], "O134": [2.03, -2.31, -1.07], "O101": [-0.44, 0.12, 3.37], "Hf5": [-1.37, -3.95, 1.83], "Si187": [0.61, -5.08, -0.03]}, "PBEsol's initial-state changes of the near atoms' lines, with no hole, eV": {"O203 1s": 2.06, "O137 1s": 0.84, "Si188 2p": 1.05, "Si180 2p": 0.48, "Hf4 4f": 0.76, "O262 1s": 0.75, "O209 1s": 0.56, "O251 1s": 0.38, "Si181 2p": 0.48, "O144 1s": 0.4, "Hf10 4f": 0.41, "O126 1s": 0.32, "O132 1s": 0.73, "O229 1s": 0.42, "O134 1s": 0.67, "O101 1s": 0.42}}, {"charge": "−1", "net_spin_moment_mu_B": 0, "Fermi levels at which our DFT code's HSE06 has it lowest of the charges that stayed at the defect, in eV over the valence edge of monoclinic HfO₂ where that layer comes nearest, in a gap of 5.68 eV": [4.2, 5.68], "place": "0.5 Å into the amorphous SiO₂ from interface 2", "new_bonds_angstrom": {"Hf5–H268": 2.1, "Si187–H268": 1.5}, "broken_bonds_angstrom": {"Hf5–O239": 3.46, "Si187–O212": 3.09}, "atoms_with_a_hole": [{"atom": "O203", "which": "4.3 Å from the defect's centre", "place": "0.8 Å into the amorphous SiO₂ from interface 2", "bonds_angstrom": {"Si188": 1.569, "Hf4": 1.955}, "bond_angles_degrees": [158], "iao_charge": -0.84, "O 1s shift, eV": {"HSE06": -0.38, "r²SCAN": -0.31, "PBEsol": -0.3}, "parts_of_PBEsol's_shift_eV": {"initial_state": -1.2, "final_state": 0.9}, "change_eV": {"HSE06": -0.26, "r²SCAN": -0.25, "PBEsol": -0.24}, "parts_of_PBEsol's_change_eV": {"initial_state": -0.25, "final_state": 0.01}, "size_check_eV": -0.01}, {"atom": "Si187", "which": "bonded to the added H", "place": "1.1 Å into the amorphous SiO₂ from interface 2", "bonds_angstrom": {"H268": 1.505, "O243": 1.606, "O216": 1.629, "O239": 1.631}, "iao_charge": 1.62, "Si 2p shift, eV": {"HSE06": -0.97, "r²SCAN": -1.02, "PBEsol": -1.0}, "parts_of_PBEsol's_shift_eV": {"initial_state": -0.38, "final_state": -0.62}, "change_eV": {"HSE06": -0.85, "r²SCAN": -0.86, "PBEsol": -0.8}, "parts_of_PBEsol's_change_eV": {"initial_state": -0.69, "final_state": -0.11}, "size_check_eV": 0.08}, {"atom": "Hf5", "which": "bonded to the added H", "place": "1.3 Å into the monoclinic HfO₂ from interface 2", "bonds_angstrom": {"O212": 1.931, "O128": 2.064, "O112": 2.077, "H268": 2.102, "O110": 2.188, "O251": 2.202, "O223": 2.231}, "iao_charge": 1.49, "Hf 4f shift, eV": {"HSE06": -0.48, "r²SCAN": -0.47, "PBEsol": -0.47}, "parts_of_PBEsol's_shift_eV": {"initial_state": -0.53, "final_state": 0.06}, "change_eV": {"HSE06": -1.03, "r²SCAN": -0.99, "PBEsol": -0.95}, "parts_of_PBEsol's_change_eV": {"initial_state": -0.88, "final_state": -0.07}, "size_check_eV": 0.05}], "near_atoms_angstrom": {"H268": [0.0, 0.0, 0.0], "Si187": [0.37, -1.32, -0.62], "Hf5": [-1.07, 0.21, 1.8], "O212": [0.85, 0.23, 2.01], "O239": [-1.14, -1.66, -1.12], "O216": [1.45, -0.85, -1.75], "O251": [-1.52, 1.99, 0.59], "O243": [1.04, -2.35, 0.41], "Si159": [-2.45, -0.66, -1.03], "O134": [1.8, 1.67, -1.23], "O238": [-2.13, 0.77, -1.69], "Si164": [2.57, 0.26, -1.23], "O223": [-2.81, -0.42, 0.55], "O234": [2.93, -0.26, 0.26], "Si181": [-1.78, 2.2, -1.02], "O128": [-0.97, -1.81, 2.21], "O262": [-0.5, 2.75, -1.77], "O203": [1.39, 4.04, -0.36]}, "PBEsol's initial-state changes of the near atoms' lines, with no hole, eV": {"Si187 2p": -0.69, "Hf5 4f": -0.88, "O212 1s": -1.57, "O239 1s": -1.08, "O216 1s": -0.25, "O251 1s": -0.22, "O243 1s": -0.43, "Si159 2p": -0.71, "O134 1s": -0.24, "O238 1s": -0.38, "Si164 2p": -0.27, "O223 1s": -0.71, "O234 1s": -0.32, "Si181 2p": -0.28, "O128 1s": -0.51, "O262 1s": -0.43}}], "agreement_of_the_functionals_on_the_changes": {"margin": 0.1, "all methods": {"on_each_atom's_sign": {"agree": 6, "disagree": 0}, "on_each_pair's_order": {"agree": 14, "disagree": 0, "too_close_to_tell": 1}}, "r²SCAN against HSE06": {"on_each_atom's_sign": {"agree": 6, "disagree": 0}, "on_each_pair's_order": {"agree": 14, "disagree": 0, "too_close_to_tell": 1}, "mean_difference": -0.00333, "mean_absolute_difference_as_percent_of_the_mean_size": 2.2, "mean_absolute_difference_in_changes_between_atoms_as_percent_of_their_mean_size": 2.0}, "PBEsol against HSE06": {"on_each_atom's_sign": {"agree": 6, "disagree": 0}, "on_each_pair's_order": {"agree": 14, "disagree": 0, "too_close_to_tell": 1}, "mean_difference": -0.02, "mean_absolute_difference_as_percent_of_the_mean_size": 7.7, "mean_absolute_difference_in_changes_between_atoms_as_percent_of_their_mean_size": 7.7}}, "median minutes for one hole on 32 CPUs, with each functional starting from the last one's orbitals": {"PBEsol": 7.5, "r²SCAN": 8.3, "HSE06": 41.5}, "run_times": ["single points of the ground state in VASP, in PBEsol, then r²SCAN, then HSE06, 3 runs (267 to 268 atoms): 4,960 to 6,143 s each on 32 vCPUs (AMD EPYC).", "single points with a core hole in VASP, in PBEsol, then r²SCAN, then HSE06, 21 runs (267 to 268 atoms): 2,278 to 5,555 s each on 32 vCPUs (AMD EPYC, Intel Xeon)."]}